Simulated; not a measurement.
{"formula": "Y8AuSb3Te4", "space_group": "R-3m", "property": "electric field gradients and quadrupole couplings", "method": {"name": "r²SCAN+rVV10", "program": "dft", "known_error": "These runs use the DFT code's usual PAW data, as the ground state did."}, "notes": ["The gradients are for atoms at rest. Vzz is the tensor's principal value of largest size. A coupling is the size of eQVzz/h, for the isotope's tabulated quadrupole moment Q (Stone, IAEA, INDC(NDS)-0833, 2021). A site's number counts its element's sites in the structure's order.", "Spin–orbit coupling is left out, which can move the gradients at and beside Au, Sb and Te. In our tests it moved some heavy elements' by next to nothing, and Bi's in Bi₂Se₃ by over half.", "The gradients are those of the magnetic state, whose order, uneven filling of the orbitals or slight distortion can give a site a gradient or an asymmetry that the structure's symmetry forbids. Where it makes a site's atoms differ, the largest is given. An NQR line leaves out the hyperfine field of that order, which would split it."], "caution": "Some of these results are doubtful; see the notes after them.", "structure": {"cell": {"a": 8.66, "c": 21.439}, "sites": [["Y", "6c", 0, 0, 0.254], ["Y", "18h", 0.1602, 0.8398, 0.0775], ["Au", "3a", 0, 0, 0], ["Sb", "9e", 0.5, 0, 0], ["Te", "3b", 0, 0, 0.5], ["Te", "9d", 0.5, 0, 0.5]], "relaxed_in": "r²SCAN+rVV10", "starting_structure": "a calculated one from the Alexandria database"}, "values": {"sites": {"Y1": {"Vzz_1e21_V_per_m2": 0.34, "asymmetry": 0.0}, "Y2": {"Vzz_1e21_V_per_m2": -1.1, "asymmetry": 0.07}, "Au": {"Vzz_1e21_V_per_m2": -13.9, "asymmetry": 0.0, "Vzz_axis": "along c", "isotope": "197Au", "quadrupole_coupling_size_MHz": 183, "highest_NQR_line_MHz": 91.7}, "Sb": {"Vzz_1e21_V_per_m2": 1.7, "asymmetry": 0.03, "isotope": "121Sb", "quadrupole_coupling_size_MHz": 22.3, "highest_NQR_line_MHz": 6.68}, "Te1": {"Vzz_1e21_V_per_m2": -1.87, "asymmetry": 0.0}, "Te2": {"Vzz_1e21_V_per_m2": 3.43, "asymmetry": 0.54}}}, "ground_state": {"method": "r²SCAN+rVV10", "program": "dft", "energy_above_hull_meV_per_atom": 27, "magnetic_order": "ferromagnetic", "kind_of_order_is_decided_in_this_method": false}, "notes_on_the_results": {"notes": ["By Löwdin's projections in the DFT code, Au's d orbitals hold 9.53 electrons, and dxy + dx²−y² − (dxz + dyz)/2 − dz² is 0.00, with z along the axis of Vzz. These counts move charge from anions to cations, so they compare only between sites with like neighbours, and to about 0.03 electron. A positive imbalance makes Vzz more positive, but uneven p orbitals, which aren't counted, often outweigh it.", "The gradient at Au is less sure than the known error says. Those of linear gold(I) were 11 to 38% too small, and those of square-planar gold(III) up to 1.9 mm/s off, most of all where the measured one is near zero.", "At Y1, Y2, Sb, Te1 and Te2, a coarser mesh of k-points may change the gradient by up to a quarter, or by 0.04 × 10²¹ V/m² where it is small.", "The remaining notes are on the crystal's structure and ground state.", "The magnetic order is undecided, since the lowest states are too close to rank with confidence. DFT often gives a metal weak moments that the real one lacks, so this one's may not be real."]}, "run_times": {"this_property": ["r²SCAN+rVV10 single point with electric field gradients (16 atoms, 432 k-points, spin-polarised): 2.1 min on 16 vCPUs (Intel Xeon).", "r²SCAN+rVV10 single point with electric field gradients on a coarser k-mesh as a check (16 atoms, 6×6×6 k-mesh, spin-polarised): 4.4 min on 4 vCPUs (Intel Xeon).", "r²SCAN+rVV10 single point (16 atoms, 8×8×8 k-mesh, spin-polarised): 3.1 min on 16 vCPUs (Intel Xeon).", "Together these used 1.7 vCPU-hours."]}}